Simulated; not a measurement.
{"material": "amorphous SiO₂/largely crystalline HfO₂ with an oxide layer of 75% Sr and 25% La", "family": "dipole layers between amorphous silica and largely crystalline hafnia", "design": {"dopant": "La", "codopant": "Sr", "share": 75}, "added_cations_1e14_per_cm2": {"La": 1.81, "Sr": 5.44}, "method": "Learned potentials made this structure. NEP89 quenched the two films, and PET-MAD relaxed them, and then, with every mass set to 25 u, melted the middle of the stack at 5000 K, held it at 3200 K for 4.5 ps, cooled it to 1400 K in 9 ps and then to 100 K, and relaxed it. r²SCAN at 500 eV (PAW, Γ point, dipole correction) then relaxed it for up to 12 steps, towards 0.12 eV/Å. Atoms tagged 0 stayed where the potentials put them, and those tagged 2 moved as one body. The undoped stacks' and crystalline oxides' values were calculated beforehand in the DFT code, with the same PAW files. A threshold shift is the vacuum step of a blank, which is the same stack with a layer of HfO₂, less this stack's.", "check_against_measurements": "This method missed its check: for six elements, differences between mean shifts were 0.32 V off, where 0.25 was allowed and predicting no change gives 0.44. That supports a large change's direction, and not its size. The other quantities are unchecked. Measured with Sr alone, in other stacks: the most negative of five caps of unknown dose (Kirsch et al., Applied Physics Letters, 2008), whose shifts were 0.25 to 0.6 V in size (Sivasubramani et al., VLSI Symposium 2007).", "limits": "There is no silicon channel, gate metal or fixed charge, and the layer was put at the interface by hand. The potentials have no explicit long-range electrostatics. PET-MAD's energies favour large dipoles more than r²SCAN's do, so it probably exaggerates differences between layers. The slab's free faces can set its gap. The melt's height is fixed by an assumed volume for each oxide, which the added thickness mostly repeats.", "note": "This is one small glass. Its step scatters from glass to glass by 0.6 to 1.2 V, depending on the layer, so only the mean of many is a prediction. A state's shares are as the DFT code divides it among the atoms, and another division would give other shares.", "zero_of_the_shifts": "The blank only adds HfO₂ to HfO₂, which should shift nothing, yet its vacuum step lies 0.26 ± 0.05 V from that of the stack with no layer, for an unknown cause. So the zero of these shifts is unsure by about that much, and those from the blank were mostly more negative than the measured ones.", "threshold_shift_of_all_cells_V": {"mean": -1.017, "standard_error": 0.077, "cells": 128, "mean_from_the_stack_with_no_layer": -0.752}, "r2SCAN": {"vacuum_step_hafnia_less_silica_eV": 0.205, "slab_gap_eV": 3.673, "highest_filled_state_shares": {"O": 0.92, "Si": 0.0, "Hf": 0.01, "La": 0.06, "Sr": 0.01}, "lowest_empty_state_shares": {"O": 0.67, "Si": 0.29, "Hf": 0.0, "La": 0.01, "Sr": 0.03}, "threshold_shift_V": -1.755, "largest_force_left_eV_per_angstrom": 0.102, "dopants": {"La": {"effective_coordination_number": 4.1, "oxygen_bond_angstrom": 2.327, "share_of_its_oxygens_on_Si": 0.62, "share_of_its_oxygens_on_Hf": 0.12}, "Sr": {"effective_coordination_number": 4.9, "oxygen_bond_angstrom": 2.482, "share_of_its_oxygens_on_Si": 0.41, "share_of_its_oxygens_on_Hf": 0.59}}, "Si_O_Si_bridges": 43, "oxygens_on_one_Si": 10, "O_O_bonds": 0}, "structure_from_the_learned_potentials": {"cell_angstrom": [10.5, 10.5, 29.0], "elements": "O O Si O O O O O O O Si O O O Si Si O O Si Si O O Si Si O O Si O Si Si O Si Si Si Si Si O Si Si O Si O Si O O O O O Si O O O O O O Si O O O O O O O Si O O Si O O O O O Hf O O Hf O O O O O Hf Hf Hf O Hf O O O O Hf O O O Hf O O Hf Hf O O O O O O O Hf O O O Hf Hf Hf O O O O O O O O Hf O O O Hf Hf Hf O Hf O Hf O O Hf O O O O Hf Hf Hf O O La O O O Sr O O Sr O Sr Sr O O O Sr Sr La", "tags": "01011101001011010000100101111100011100000000010100001111011111011111100021121221221111222221221111221121121221112112212122112112122221121122122111111111111111111", "positions_angstrom": [[8.918, 8.432, 8.237], [3.376, 0.094, 12.036], [9.775, 1.052, 7.004], [8.085, 10.12, 10.059], [10.052, 8.171, 10.592], [5.73, 0.493, 10.916], [4.837, 8.443, 7.835], [1.919, 6.682, 10.713], [6.283, 1.078, 8.451], [0.777, 1.049, 6.416], [6.645, 7.823, 11.966], [5.702, 6.305, 5.407], [1.02, 10.496, 10.589], [4.463, 6.598, 9.732], [7.134, 6.383, 6.279], [1.754, 10.246, 12.039], [3.78, 4.45, 5.152], [2.109, 9.531, 5.291], [1.842, 8.138, 6.133], [5.511, 2.351, 7.806], [7.562, 8.39, 13.158], [2.535, 3.349, 7.106], [4.111, 5.93, 5.803], [7.857, 3.792, 10.234], [6.579, 3.515, 7.583], [1.517, 8.674, 12.318], [0.48, 1.312, 9.827], [3.94, 5.068, 11.653], [0.698, 7.435, 11.572], [8.669, 8.582, 9.833], [4.159, 5.885, 7.427], [8.142, 3.76, 7.305], [2.794, 3.078, 8.675], [10.321, 7.51, 16.318], [3.18, 5.742, 10.338], [9.671, 2.908, 12.272], [8.94, 2.442, 6.704], [2.239, 0.499, 5.99], [9.228, 8.556, 6.647], [8.087, 7.658, 5.877], [5.133, 6.892, 8.27], [8.111, 5.044, 6.28], [3.501, 2.99, 5.841], [4.367, 2.756, 8.874], [4.866, 2.257, 6.331], [10.465, 2.353, 10.929], [2.849, 6.98, 5.484], [6.42, 4.537, 10.47], [3.508, 9.333, 8.165], [3.264, 0.193, 7.271], [6.653, 6.576, 7.821], [2.259, 8.384, 7.702], [7.452, 7.713, 10.525], [0.19, 3.592, 13.29], [8.702, 1.787, 12.903], [4.531, 9.93, 11.091], [0.204, 7.961, 6.189], [2.576, 4.47, 9.52], [7.63, 2.195, 10.296], [6.235, 6.281, 12.414], [5.213, 8.613, 11.746], [1.119, 0.695, 13.144], [8.663, 4.085, 8.816], [6.969, 0.799, 9.908], [3.689, 9.666, 9.726], [8.738, 4.13, 11.569], [5.595, 4.847, 11.872], [1.832, 1.952, 9.221], [8.959, 6.6, 16.237], [9.102, 10.183, 6.395], [2.8, 1.732, 5.059], [9.939, 0.973, 8.624], [10.312, 7.986, 23.515], [7.076, 7.667, 18.063], [8.757, 2.808, 19.473], [6.812, 2.738, 23.517], [3.631, 2.301, 18.75], [1.565, 4.032, 23.889], [3.312, 1.263, 22.127], [5.079, 10.38, 20.218], [10.31, 9.238, 21.931], [3.312, 2.737, 23.515], [5.079, 0.869, 18.26], [10.325, 9.203, 19.789], [8.694, 7.857, 19.94], [8.602, 6.41, 18.506], [8.562, 1.593, 23.941], [3.312, 6.514, 22.129], [6.813, 6.513, 22.129], [8.56, 9.282, 23.889], [8.562, 5.401, 22.416], [8.55, 10.352, 20.237], [10.313, 6.516, 22.125], [1.561, 1.591, 23.939], [1.536, 6.423, 18.47], [10.148, 8.774, 15.381], [3.282, 10.186, 18.244], [10.289, 3.891, 19.883], [3.312, 7.987, 23.516], [5.062, 1.591, 23.94], [1.528, 7.905, 19.9], [6.986, 5.171, 18.278], [10.312, 1.264, 22.128], [8.049, 0.433, 15.304], [5.722, 3.736, 12.986], [5.063, 6.841, 23.941], [3.503, 3.28, 16.671], [6.811, 9.237, 21.932], [10.311, 3.988, 21.934], [3.342, 7.245, 18.238], [6.9, 9.011, 19.738], [5.293, 6.532, 17.86], [6.813, 7.986, 23.516], [0.054, 0.044, 18.279], [10.348, 7.799, 17.983], [5.058, 4.032, 23.89], [8.559, 4.033, 23.891], [8.371, 3.777, 15.236], [6.812, 1.264, 22.129], [4.705, 4.888, 16.752], [8.564, 6.841, 23.941], [5.062, 0.151, 22.416], [5.197, 7.815, 19.781], [1.351, 2.627, 19.85], [3.312, 3.987, 21.931], [3.134, 3.895, 19.843], [6.931, 3.865, 19.771], [1.561, 0.152, 22.414], [4.988, 4.756, 20.142], [5.062, 5.402, 22.417], [5.061, 9.281, 23.889], [8.561, 0.152, 22.416], [6.812, 3.986, 21.933], [5.198, 7.451, 16.143], [3.41, 8.834, 19.783], [1.56, 9.282, 23.887], [1.609, 10.392, 20.34], [8.595, 5.218, 20.315], [3.312, 9.236, 21.932], [10.312, 2.737, 23.517], [1.748, 1.069, 18.558], [1.561, 5.402, 22.417], [1.561, 6.841, 23.941], [6.637, 10.126, 18.006], [9.403, 10.167, 13.696], [4.869, 1.78, 16.395], [1.57, 5.248, 20.307], [6.327, 2.278, 18.83], [8.488, 1.147, 17.825], [10.287, 5.11, 18.265], [1.626, 2.238, 16.93], [3.41, 6.315, 15.105], [1.186, 6.591, 16.248], [2.471, 2.873, 12.926], [7.153, 8.701, 15.884], [2.734, 3.949, 14.971], [0.027, 6.568, 12.685], [2.538, 4.64, 18.068], [8.598, 5.74, 13.709], [0.259, 4.012, 15.817], [6.913, 2.408, 14.637]]}, "structure_after_r2SCAN": {"cell_angstrom": [10.5, 10.5, 29.0], "elements": "O O Si O O O O O O O Si O O O Si Si O O Si Si O O Si Si O O Si O Si Si O Si Si Si Si Si O Si Si O Si O Si O O O O O Si O O O O O O Si O O O O O O O Si O O Si O O O O O Hf O O Hf O O O O O Hf Hf Hf O Hf O O O O Hf O O O Hf O O Hf Hf O O O O O O O Hf O O O Hf Hf Hf O O O O O O O O Hf O O O Hf Hf Hf O Hf O Hf O O Hf O O O O Hf Hf Hf O O La O O O Sr O O Sr O Sr Sr O O O Sr Sr La", "tags": "01011101001011010000100101111100011100000000010100001111011111011111100021121221221111222221221111221121121221112112212122112112122221121122122111111111111111111", "positions_angstrom": [[8.918, 8.432, 8.237], [3.361, 0.087, 12.023], [9.775, 1.052, 7.004], [8.07, 10.131, 10.046], [10.026, 8.19, 10.576], [5.709, 0.502, 10.905], [4.837, 8.443, 7.835], [1.901, 6.69, 10.678], [6.283, 1.078, 8.451], [0.777, 1.049, 6.416], [6.623, 7.822, 11.901], [5.702, 6.305, 5.407], [1.02, 10.49, 10.56], [4.441, 6.612, 9.716], [7.134, 6.383, 6.279], [1.741, 10.236, 12.018], [3.78, 4.45, 5.152], [2.109, 9.531, 5.291], [1.842, 8.138, 6.133], [5.511, 2.351, 7.806], [7.564, 8.4, 13.054], [2.535, 3.349, 7.106], [4.111, 5.93, 5.803], [7.828, 3.806, 10.212], [6.579, 3.515, 7.583], [1.503, 8.665, 12.274], [0.492, 1.312, 9.812], [3.93, 5.071, 11.622], [0.675, 7.435, 11.541], [8.647, 8.592, 9.825], [4.159, 5.885, 7.427], [8.142, 3.76, 7.305], [2.794, 3.078, 8.675], [10.372, 7.445, 16.092], [3.162, 5.753, 10.322], [9.657, 2.924, 12.208], [8.94, 2.442, 6.704], [2.239, 0.499, 5.99], [9.228, 8.556, 6.647], [8.087, 7.658, 5.877], [5.133, 6.892, 8.27], [8.111, 5.044, 6.28], [3.501, 2.99, 5.841], [4.367, 2.756, 8.874], [4.866, 2.257, 6.331], [10.468, 2.381, 10.87], [2.849, 6.98, 5.484], [6.391, 4.56, 10.397], [3.508, 9.333, 8.165], [3.264, 0.193, 7.271], [6.653, 6.576, 7.821], [2.259, 8.384, 7.702], [7.405, 7.715, 10.446], [0.203, 3.608, 13.184], [8.688, 1.798, 12.801], [4.513, 9.935, 11.08], [0.204, 7.961, 6.189], [2.566, 4.471, 9.506], [7.606, 2.212, 10.276], [6.212, 6.289, 12.345], [5.188, 8.608, 11.706], [1.096, 0.703, 13.09], [8.663, 4.085, 8.816], [6.957, 0.81, 9.914], [3.673, 9.676, 9.715], [8.723, 4.153, 11.523], [5.587, 4.853, 11.814], [1.855, 1.934, 9.21], [9.0, 6.554, 15.995], [9.102, 10.183, 6.395], [2.8, 1.732, 5.059], [9.939, 0.973, 8.624], [10.358, 7.839, 23.232], [7.104, 7.521, 17.822], [8.794, 2.698, 19.195], [6.858, 2.591, 23.234], [3.667, 2.157, 18.479], [1.611, 3.884, 23.606], [3.358, 1.116, 21.845], [5.108, 10.242, 19.941], [10.356, 9.09, 21.648], [3.358, 2.59, 23.232], [5.109, 0.726, 17.997], [10.37, 9.068, 19.519], [8.733, 7.721, 19.689], [8.642, 6.285, 18.252], [8.608, 1.445, 23.659], [3.358, 6.367, 21.847], [6.859, 6.366, 21.846], [8.606, 9.134, 23.606], [8.608, 5.254, 22.134], [8.59, 10.217, 19.951], [10.359, 6.368, 21.843], [1.607, 1.443, 23.657], [1.586, 6.302, 18.217], [10.213, 8.748, 15.212], [3.327, 10.039, 17.95], [10.33, 3.764, 19.611], [3.358, 7.84, 23.234], [5.107, 1.444, 23.658], [1.575, 7.766, 19.644], [7.044, 5.026, 17.996], [10.357, 1.117, 21.846], [8.014, 0.404, 15.178], [5.757, 3.733, 12.904], [5.108, 6.694, 23.658], [3.533, 3.154, 16.412], [6.857, 9.089, 21.65], [10.357, 3.841, 21.652], [3.389, 7.1, 17.969], [6.93, 8.862, 19.482], [5.344, 6.371, 17.62], [6.859, 7.839, 23.233], [0.101, -0.101, 18.0], [10.389, 7.682, 17.756], [5.104, 3.884, 23.607], [8.604, 3.886, 23.608], [8.422, 3.726, 15.112], [6.858, 1.117, 21.847], [4.772, 4.724, 16.5], [8.61, 6.693, 23.659], [5.108, 0.003, 22.134], [5.23, 7.67, 19.527], [1.378, 2.492, 19.54], [3.358, 3.84, 21.648], [3.168, 3.753, 19.562], [6.968, 3.732, 19.492], [1.606, 0.004, 22.131], [5.025, 4.624, 19.84], [5.108, 5.254, 22.134], [5.107, 9.134, 23.607], [8.606, 0.005, 22.133], [6.857, 3.839, 21.65], [5.248, 7.297, 15.908], [3.447, 8.7, 19.505], [1.606, 9.134, 23.604], [1.666, 10.252, 20.05], [8.637, 5.09, 20.034], [3.358, 9.088, 21.649], [10.358, 2.59, 23.234], [1.789, 0.922, 18.263], [1.607, 5.254, 22.134], [1.606, 6.694, 23.659], [6.662, 9.983, 17.752], [9.4, 10.175, 13.619], [4.898, 1.644, 16.122], [1.614, 5.108, 20.024], [6.357, 2.144, 18.561], [8.525, 0.993, 17.637], [10.335, 4.989, 17.993], [1.67, 2.089, 16.639], [3.442, 6.219, 14.886], [1.22, 6.508, 16.004], [2.43, 2.862, 12.728], [7.134, 8.629, 15.697], [2.762, 3.878, 14.743], [-0.006, 6.546, 12.62], [2.576, 4.504, 17.782], [8.561, 5.705, 13.659], [0.304, 3.938, 15.657], [6.878, 2.4, 14.603]]}, "run_times": ["melt and quench of 2 cells with the learned potential PET-MAD, 64 runs (161 atoms): 2,054 to 5,359 s each on 4 vCPUs (AMD EPYC, Intel Xeon).", "r²SCAN relaxation, 128 runs (161 atoms): 134 to 1,491 s each on 16 vCPUs (AMD EPYC, Intel Xeon).", "HSE06 single point, 4 runs (161 atoms): 350 to 534 s each on 16 vCPUs (AMD EPYC)."]}